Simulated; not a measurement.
{"formula": "Ti4VB6", "space_group": "Cmmm", "property": "Bader charges", "method": {"name": "r²SCAN, with Bader's analysis of the density", "program": "our DFT code", "known_error": "In our tests on over 100 crystals, our DFT code's and VASP's mean charges of an element differed by 0.01 e in the median, and by about 0.3 e at most, in perchlorates, where our DFT code's match a calculation with all the electrons."}, "notes": ["Sites are numbered by element in the order of the structure's list, and are given only where an element's atoms differ by 0.05 e or more.", "A Bader charge is not an oxidation state: in a salt it's usually smaller, and in an alloy it also counts how the atoms share the space.", "Our own script averages the atoms' charges, and gives any maximum of the density on a bond between two like atoms of a non-metal or metalloid to those atoms.", "Electrons between the atoms, as in an electride, count as an atom's unless the density has a maximum there."], "structure": {"cell": {"a": 3.019, "b": 22.106, "c": 3.218}, "sites": [["Ti", "4i", 0, 0.3869, 0], ["Ti", "4j", 0, 0.1939, 0.5], ["V", "2a", 0, 0, 0], ["B", "4i", 0, 0.2719, 0], ["B", "4j", 0, 0.0802, 0.5], ["B", "4j", 0, 0.4611, 0.5]], "relaxed_in": "r²SCAN", "starting_structure": "a calculated one from the Open Quantum Materials Database"}, "values": {"mean_charges_e": {"Ti": 1.3, "V": 1.31, "B": -1.08}, "charges_of_unlike_sites_e": {"B1": -1.3, "B2": -1.17, "B3": -0.78}, "mean_basin_volumes_Å3": {"Ti": 9.6, "V": 8.7, "B": 10.0}}, "ground_state": {"method": "r²SCAN", "program": "our DFT code", "energy_above_hull_meV_per_atom": 78, "magnetic_order": "none"}, "run_times": {"this_property": ["Our DFT code, r²SCAN single point with Bader charges (11 atoms, 960 k-points): 36 s on 4 vCPUs (AMD EPYC)."]}}